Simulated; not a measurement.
{"stack_from_the_bottom_up": "NiAl(110) | about 7.5 B atoms per nm² | NiAl(110)", "subject": "The electrical resistance and the adhesion of a join that holds foreign atoms, such as an etch, a precursor or the air leaves, as at the floor of a via in a chip's wiring.", "series": ["Conductors on both sides of about 7.5 B atoms per nm² (what changes is the conductor)", "About 7.5 foreign atoms per nm² between two crystals of NiAl(110) (what changes is their element)"], "method": {"structure": "Plane-wave PAW r²SCAN in our DFT code, at 0 K, with a smooth cutoff centred on 480 eV and no spin–orbit coupling. The slab has 110 atoms and 58 Å², with vacuum beyond it and a dipole correction. Its crystals share one plane lattice, at which each bulk was relaxed along the normal. Each lead's outer planes keep that bulk's spacing, and the upper ones move as one block. The rest was relaxed with 12 k-points in the plane and 0.2 eV of Gaussian smearing, without spin.", "search": "The learned potentials PET-MAD-XS and PET-MAD proposed forms, in 1,800 relaxations and short anneals. Those varied each crystal's translation and twin, the foreign atoms' places, those of a compound's unlike atoms, and the number of each lead's atoms at its face (by whole formula units), which come from or go to its bulk. The first, independent searches ended 0.00, 0.01, 0.01 and 0.03 J/m² over PET-MAD's lowest, and others went on from their forms, so a lower one may well exist. r²SCAN relaxed 12 forms, and the lowest that kept both leads' crystals whole is given, whose start PET-MAD had put 0.04 J/m² over its own. The faces, their orientation and the repeat were chosen, and the foreign atoms were kept at the join and from forming a gas's molecules, so their loss wasn't tried.", "resistance": "Landauer transmission at zero bias between two semi-infinite perfect crystals, from plane-wave PAW DFT in our DFT code, in r²SCAN, PBEsol and LAK (the meta-GGA of Lebeda, Aschebrock and Kümmel), all on one structure. The junction's potential comes from a slab of 210 atoms, with about 15 Å or more of each crystal, k-points that span 38 Å or more, a Gaussian smearing of 0.1 eV and no search for lower electronic states. Each crystal's potential comes from a bulk run of its own. The plane waves fade out smoothly around 480 eV in r²SCAN, 360 eV in PBEsol and 570 eV in LAK. The conductance per area, G, is averaged over the electrons' energies at 300 K, with the atoms at rest, and is summed over 86 inequivalent k-points in r²SCAN, on a fixed mesh of 14×12. With G₁ and G₂ the perfect crystals' ballistic conductances, the specific resistance is 1/G − (1/G₁ + 1/G₂)/2, a formula that takes the arriving electrons' directions to be randomised. 1 fΩ m² is 10⁻¹⁵ Ω m².", "adhesion": "The work of separation is the least that was found for a cut at the join, with the foreign atoms free to take any place on either face, so a fast crack may need more. The leads' atoms only relax after each such move, though that can rebuild a face. None comes from or goes to the bulk on parting, so the faces keep any vacancies of the join. The potentials relaxed 929 partings, and r²SCAN their best 6. Those came from two independent searches, whose works differed by 0.06 J/m² (1.9%). They tried other places for the foreign atoms only in cuts that ran among them or within about a plane of the nearest, though then from any depth, and only relaxed the other cuts. Each half keeps the stack's plane lattice, and was shaken and relaxed by r²SCAN, with no other search for reconstructions. The energies are single points with 30 k-points and 0.15 eV of smearing, extrapolated to none, each with a search for lower electronic states, which tries other magnetic orders in r²SCAN only. PBEsol and RPBE use r²SCAN's structures, scaled evenly to their own mean volume of the two leads."}, "checks_and_errors": {"resistance": "This method missed its lab check. On sharp joins of 27 pairs of elemental metals, the main method differed from the resistances measured in cold, mostly sputtered multilayers by a factor of 1.8 on average, with 16 too high, and several off by over threefold. A magnet counted by a quarter of the sum of its two spins' resistances. Without the 4 pairs that mix most in those samples the mean factor was 1.6. Where two pairs' measurements differ by over 75%, it ordered them rightly 83% of the time. Through a layer of h-BN it was many orders of magnitude under the one measurement, whose transferred sheet may not have been in clean contact. We found no usable measurement for a conducting liner, a residue or a compound's join. As a second code, SIESTA with TBtrans repeated 88 of our smaller junctions in PBEsol, on the same structures and by the same formula. Of those, 53 had a liner or residue, and 81 were drawn at random. It gave no result on 2 more. It hadn't finished 2 more. Our DFT code's whole resistance differed from SIESTA's by a median 1.9%, and by at most 17%.", "adhesion": "Works of adhesion missed our lab check, on 12 similar pairs, nearly all with Cu. Clean cells at 0 K differed from the measurements, most of which were made hot, by 99% of their size on average (10 too high).", "our_tests_of_these_stacks": "In 12 stacks, longer leads with refined k-points moved the resistance by under 4%, but by 9% through graphene. In eight, denser k-points moved the work by under 1%. The structure is far less sure. Nearly tied forms have differed twofold in resistance. In ten such joins a repeat of 1.6 to 2 times the area, with nearly the same amount, changed the resistance by a median 11% and by up to 33%. It changed the work by a median 11% and by up to 43%, except that the weakest join's doubled. Those changes include any misses of the searches. In 12 drawn at random, a search of twice the effort from another seed ended over 0.01 J/m² lower twice and higher twice, by up to 0.09 J/m² (about 4% of a typical work). ", "limits": "A join with foreign atoms is in the lowest form that was found with the conductors' faces free to rearrange, and not as a process would leave it. Leads of one conductor are aligned or twinned, so their clean join has no ordinary grain boundary and little or no resistance, whereas two conductors' has its own. The repeat is too small for wide islands. Semilocal functionals can make an oxide or a halide conduct too well."}, "layers_in_r²SCAN": {"lower NiAl": {"crystal": "CsCl type", "surface_cells": 5, "principal_strains_in_the_plane_percent": [0.0, 0.0], "strain_along_the_normal_percent": 0.0}, "B": {"atoms": {"B": 4}, "atoms_per_nm2": 6.9, "range_of_their_heights_A": 2.84}, "upper NiAl": {"crystal": "CsCl type", "surface_cells": 5, "principal_strains_in_the_plane_percent": [0.0, 0.0], "strain_along_the_normal_percent": 0.0, "least_angle_between_its_closest_rows_and_those_of_the_crystal_below_deg": 0}, "the_conductor's_atoms_at_the_join_beyond_two_perfect_faces": 6}, "resistance": {"by_method": {"r²SCAN": {"specific_resistance_fOhm_m2": 0.682, "conductance_per_fOhm_m2": 0.6039, "perfect_crystal's_ballistic_conductance_per_fOhm_m2": 1.03, "percent_of_channels_reflected": 41.2, "change_in_the_resistance_on_every_other_k_point_percent": -0.2}, "PBEsol": {"specific_resistance_fOhm_m2": 0.655, "conductance_per_fOhm_m2": 0.6155, "perfect_crystal's_ballistic_conductance_per_fOhm_m2": 1.03, "percent_of_channels_reflected": 40.3, "change_in_the_resistance_on_every_other_k_point_percent": 0.5}, "LAK": {"specific_resistance_fOhm_m2": 0.717, "conductance_per_fOhm_m2": 0.5905, "perfect_crystal's_ballistic_conductance_per_fOhm_m2": 1.02, "percent_of_channels_reflected": 42.4, "change_in_the_resistance_on_every_other_k_point_percent": -0.1}}, "range_across_methods_as_percent_of_their_mean": 9.1, "what_it_adds_to_a_via_of_10_by_10_nm_in_r²SCAN_ohm": 6.82}, "adhesion": {"the weakest cut": {"work_of_separation_J_m2": {"r²SCAN": 3.31, "PBEsol": 3.45, "RPBE": 2.69}, "B_atoms_on_each_half": {"lower": 0, "upper": 4}, "outer_layers_of_each_relaxed_half_ending_at_its_face": {"lower": "5 Al + 5 Ni / 5 Al + 5 Ni / 5 Al + 5 Ni", "upper": "4 Al + 4 Ni + 1 B (over 0.6 Å) / 4 Al + 4 Ni + 3 B (over 0.9 Å)"}, "work_functions_of_the_parted_faces_in_r²SCAN_eV": {"lower half": 4.85, "upper half": 4.69}}}, "other_low_forms": [{"r²SCAN_energy_over_the_given_form_J_m2": 0.019, "the_conductor's_atoms_at_the_join_beyond_two_perfect_faces": 8, "r²SCAN_specific_resistance_fOhm_m2": 0.55}, {"r²SCAN_energy_over_the_given_form_J_m2": 0.021, "the_conductor's_atoms_at_the_join_beyond_two_perfect_faces": -2, "r²SCAN_specific_resistance_fOhm_m2": 0.493}], "with_copper_for_comparison": {"Cu(111) | about 7.5 B atoms per nm² | Cu(111)": {"specific_resistance_fOhm_m2": {"r²SCAN": 0.353, "PBEsol": 0.345, "LAK": 0.369}, "work_of_separation_J_m2": {"r²SCAN": 2.71, "PBEsol": 2.92, "RPBE": 1.92}, "notes": ["On parting, 10 Cu of the leads moved by over 1 Å (up to 1.4), and the work includes whatever that rebuilding gains."]}}, "bonds_and_charges_in_r²SCAN": {"B": {"its_atoms": {"B": {"atoms": 4, "mean_bader_charge_e": -0.66}}, "their_neighbours": {"B-B": {"shortest_A": 1.67, "within_2.02_A": {"for_each_atom": 1.0, "mean_A": 1.69}}, "B-Al": {"shortest_A": 2.28, "within_2.46_A": {"for_each_atom": 1.8, "mean_A": 2.34}}, "B-Ni": {"shortest_A": 1.96, "within_2.57_A": {"for_each_atom": 5.0, "mean_A": 2.11}}}, "the_leads'_atoms_within_its_range_of_heights": {"Ni": {"atoms": 8, "mean_bader_charge_e": -1.52}, "Al": {"atoms": 8, "mean_bader_charge_e": 1.86}}, "the_leads'_atoms_that_it_touches_beyond_that_range": {"Al": {"atoms": 2, "mean_bader_charge_e": 1.96}, "Ni": {"atoms": 4, "mean_bader_charge_e": -1.47}}}, "the leads' deeper relaxed planes": {"lower NiAl": {"Al": {"atoms": 10, "mean_bader_charge_e": 1.93}, "Ni": {"atoms": 10, "mean_bader_charge_e": -1.96}}, "upper NiAl": {"Ni": {"atoms": 8, "mean_bader_charge_e": -2.01}, "Al": {"atoms": 9, "mean_bader_charge_e": 1.89}}}, "net_bader_charge_e_per_nm2": {"B": -4.6}}, "notes": ["From the bottom up, the repeat's layers of atoms around the B are 5 Al + 5 Ni / 5 Al + 5 Ni / 4 Al + 4 Ni + 2 B (over 0.8 Å) / 4 Al + 4 Ni + 2 B (over 0.9 Å) / 5 Al + 5 Ni / 5 Al + 5 Ni, with 2.0, 2.0, 1.9, 2.0 and 2.0 Å between their mean heights. Those foreign atoms have 2 bonds to each other. The plane there that the fewest bonds between the leads' atoms cross has 80% as many as in the lower crystal, counting a bond as fading from 2.55 to 2.85 Å.", "On parting, 1 Ni of the leads moved by over 1 Å (up to 1.3), and the work includes whatever that rebuilding gains."], "structure": {"about": "The relaxed slab. Its first 20 atoms and its next 20 are perfect crystal, which the lower and the upper lead continue.", "cell_A": [[7.0148, 0.0, 0.0], [2.3382, 8.267, 0.0], [0.0, 0.0, 34.0]], "atoms_A": [["Al", 7.015, 2.48, 8.525], ["Al", 2.338, 5.787, 8.525], ["Al", 2.338, 0.827, 8.525], ["Al", 4.676, 4.133, 8.525], ["Al", 7.015, 7.44, 8.525], ["Ni", 4.676, 1.653, 8.525], ["Ni", 7.015, 4.96, 8.525], ["Ni", 0.0, 0.0, 8.525], ["Ni", 2.338, 3.307, 8.525], ["Ni", 4.676, 6.614, 8.525], ["Al", 5.846, 0.827, 6.5], ["Al", 1.169, 4.133, 6.5], ["Al", 3.507, 7.44, 6.5], ["Al", 3.507, 2.48, 6.5], ["Al", 5.846, 5.787, 6.5], ["Ni", 3.507, 0.0, 6.5], ["Ni", 5.846, 3.307, 6.5], ["Ni", 8.184, 6.614, 6.5], ["Ni", 1.169, 1.653, 6.5], ["Ni", 3.507, 4.96, 6.5], ["Ni", 2.54, 8.037, 24.644], ["Ni", 7.217, 4.73, 24.644], ["Ni", 4.879, 1.423, 24.644], ["Ni", 4.879, 6.384, 24.644], ["Ni", 2.54, 3.077, 24.644], ["Al", 7.217, 7.21, 24.644], ["Al", 4.879, 3.904, 24.644], ["Al", 2.54, 0.597, 24.644], ["Al", 2.54, 5.557, 24.644], ["Al", 7.217, 2.25, 24.644], ["Ni", 8.386, 6.384, 26.669], ["Ni", 6.048, 3.077, 26.669], ["Ni", 6.048, 8.037, 26.669], ["Ni", 3.709, 4.73, 26.669], ["Ni", 1.371, 1.423, 26.669], ["Al", 6.048, 5.557, 26.669], ["Al", 3.709, 2.25, 26.669], ["Al", 3.709, 7.21, 26.669], ["Al", 1.371, 3.904, 26.669], ["Al", 6.048, 0.597, 26.669], ["Al", 3.508, 7.376, 14.507], ["Al", 3.485, 2.512, 14.625], ["Al", 5.865, 5.812, 14.54], ["Al", 5.786, 0.81, 14.696], ["Al", 1.204, 4.111, 14.579], ["Ni", 8.2, 6.571, 14.591], ["Ni", 1.1, 1.635, 14.53], ["Ni", 3.557, 4.943, 14.531], ["Ni", 3.349, 0.116, 14.983], ["Ni", 5.864, 3.313, 14.575], ["Al", 2.33, 5.776, 12.543], ["Al", 2.346, 0.799, 12.596], ["Al", 4.685, 4.113, 12.537], ["Al", 6.982, 7.464, 12.627], ["Al", 7.002, 2.485, 12.537], ["Ni", 7.014, 4.968, 12.55], ["Ni", 6.97, 0.016, 12.597], ["Ni", 2.341, 3.286, 12.578], ["Ni", 4.665, 6.566, 12.516], ["Ni", 4.679, 1.658, 12.614], ["Al", 1.175, 4.13, 10.541], ["Al", 3.488, 7.444, 10.548], ["Al", 3.509, 2.463, 10.554], ["Al", 5.85, 5.783, 10.528], ["Al", 5.831, 0.825, 10.556], ["Ni", 5.85, 3.307, 10.521], ["Ni", 8.173, 6.622, 10.552], ["Ni", 1.176, 1.651, 10.533], ["Ni", 3.505, 4.952, 10.523], ["Ni", 5.828, 8.246, 10.567], ["Ni", 3.593, 4.962, 18.588], ["Ni", 1.704, 1.602, 18.285], ["Ni", 8.321, 6.47, 18.638], ["Ni", 6.089, 8.069, 18.72], ["Al", 1.24, 4.031, 18.478], ["Al", 6.059, 0.728, 18.567], ["Al", 5.984, 5.575, 18.602], ["Al", 3.665, 7.346, 18.646], ["Ni", 2.684, 3.027, 20.237], ["Ni", 2.498, 8.08, 20.648], ["Ni", 7.199, 4.742, 20.615], ["Ni", 4.934, 1.407, 20.664], ["Ni", 4.84, 6.387, 20.598], ["Al", 7.281, 2.287, 20.522], ["Al", 7.209, 7.196, 20.684], ["Al", 4.907, 3.89, 20.514], ["Al", 2.517, 0.608, 20.648], ["Al", 2.511, 5.57, 20.633], ["Ni", 1.351, 1.416, 22.638], ["Ni", 8.382, 6.345, 22.651], ["Ni", 6.062, 3.08, 22.58], ["Ni", 6.038, 8.061, 22.649], ["Ni", 3.726, 4.731, 22.625], ["Al", 6.05, 0.591, 22.671], ["Al", 6.035, 5.558, 22.632], ["Al", 3.695, 2.274, 22.6], ["Al", 3.703, 7.207, 22.635], ["Al", 1.402, 3.873, 22.576], ["B", 3.874, 1.764, 19.034], ["B", 3.292, 3.07, 18.167], ["Ni", 4.165, 1.611, 16.951], ["B", 2.135, 1.478, 16.194], ["Al", 4.67, 4.011, 16.619], ["Al", 2.391, 5.74, 16.562], ["Al", 7.163, 7.381, 16.652], ["Ni", 4.723, 6.436, 16.564], ["B", 2.661, 0.08, 17.024], ["Ni", 7.016, 4.936, 16.522], ["Ni", 0.505, 0.085, 16.585], ["Al", 7.044, 2.491, 16.599]]}, "run_times": ["r²SCAN relaxation of a bulk crystal, in our DFT code (2 atoms): 6 s on 8 vCPUs (AMD EPYC).", "r²SCAN relaxation of the bulk crystals on their common plane lattice, in our DFT code (2 atoms): 13 s on 16 vCPUs (AMD EPYC).", "search for the stack's forms with the learned potentials PET-MAD-XS and PET-MAD, 7 runs (100 to 112 atoms): 1,026 to 2,941 s each on 16 vCPUs (AMD EPYC).", "r²SCAN relaxation of the stack, in our DFT code, 12 runs (100 to 112 atoms): 120 to 402 s each on 16 vCPUs (AMD EPYC, Intel Xeon).", "r²SCAN single point of a strained bulk crystal, in our DFT code (2 atoms): 12 s on 16 vCPUs (AMD EPYC).", "r²SCAN single point, in our DFT code, 2 runs (110 to 112 atoms): 455 to 505 s each on 32 vCPUs (AMD EPYC).", "r²SCAN single point, in our DFT code, 3 runs (50 to 102 atoms): 658 to 951 s each on 16 vCPUs (AMD EPYC, Intel Xeon).", "search for the weakest cut with the learned potentials PET-MAD-XS and PET-MAD, 2 runs (110 atoms): 310 to 455 s each on 16 vCPUs (AMD EPYC).", "r²SCAN relaxation of one of the parted halves, in our DFT code, 12 runs (40 to 70 atoms): 31 to 180 s each on 16 vCPUs (AMD EPYC, Intel Xeon).", "PBEsol relaxation of a bulk crystal, in our DFT code (2 atoms): 8 s on 8 vCPUs (AMD EPYC).", "PBEsol single point, in our DFT code, 2 runs (50 to 60 atoms): 337 to 465 s each on 16 vCPUs (Intel Xeon).", "RPBE relaxation of a bulk crystal, in our DFT code (2 atoms): 11 s on 8 vCPUs (AMD EPYC).", "RPBE single point, in our DFT code, 2 runs (50 to 60 atoms): 245 to 460 s each on 16 vCPUs (AMD EPYC, Intel Xeon).", "PBEsol single point, in our DFT code (110 atoms): 261 s on 32 vCPUs (Intel Xeon).", "RPBE single point, in our DFT code (110 atoms): 191 s on 32 vCPUs (AMD EPYC).", "r²SCAN transmission in our DFT code, 3 runs (202 to 212 atoms): 1,796 to 2,264 s each on 32 vCPUs (Intel Xeon).", "PBEsol transmission in our DFT code (210 atoms): 1,239 s on 32 vCPUs (Intel Xeon).", "LAK transmission in our DFT code (210 atoms): 3,517 s on 32 vCPUs (Intel Xeon)."]}